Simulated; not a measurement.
{"formula": "Nb5IrPt4", "space_group": "P4/mmm", "property": "orbital make-up of the electronic states", "method": {"name": "r²SCAN, with Löwdin's projections of the states", "program": "our DFT code", "known_error": "In our tests on 61 crystals, our DFT code and VASP agreed within 0.05 eV on a centre and 1 point on a share nine times in ten, but another choice of orbitals often changes a share by 10 to 60% of itself, and typically moves a centre by 0.1 eV, or by 0.3 for an early metal's d and 0.7 for a metal's p."}, "notes": ["Our DFT code projects the states on free atoms' orbitals, made orthogonal by Löwdin's method, and our own script averages over energy, so counts and shares are approximate.", "A shell's centre is the mean energy of the middle 80% of its filled states, over all its element's atoms, and its marks are the means around their 10% and 90% points. Its count includes its share of the bonds, so a formally empty shell has one too.", "Energies are from the Fermi level, and states are counted down to −12 eV, or −17 for Nb 4d. A shell may have gaps between its marks, so its centre is a mean and needn't be a level. Weight in a distant band can pull a mark far out, and the centre too.", "Densities of states are of both spins, and are converged to about 5%, except beside narrow peaks and in dips. Those at the Fermi level are averaged over about 0.1 eV, so beside a steep edge they take in its tail.", "The rest of the states lies in shells that aren't named, such as most elements' outer s, or in no orbital, as between the atoms. Most metals' empty p shells aren't projected on, so their neighbours' counts and shares take in part of that weight.", "These states are calculated without spin–orbit coupling, which would split Ir 5d and Pt 5d."], "structure": {"cell": {"a": 2.814, "c": 20.329}, "sites": [["Nb", "1a", 0, 0, 0], ["Nb", "2g", 0, 0, 0.2017], ["Nb", "2g", 0, 0, 0.4044], ["Ir", "1d", 0.5, 0.5, 0.5], ["Pt", "2h", 0.5, 0.5, 0.1007], ["Pt", "2h", 0.5, 0.5, 0.3015]], "relaxed_in": "r²SCAN", "starting_structure": "a calculated one from the Alexandria database"}, "values": {"filled_shells": {"Nb 4d": {"electrons_per_atom": 4.2, "centre_eV": -2.58, "lower_mark_eV": -5.7, "upper_mark_eV": -0.5}, "Ir 5d": {"electrons_per_atom": 7.8, "centre_eV": -3.3, "lower_mark_eV": -5.3, "upper_mark_eV": -1.1}, "Pt 5d": {"electrons_per_atom": 8.8, "centre_eV": -4.16, "lower_mark_eV": -5.9, "upper_mark_eV": -2.0}}, "states_at_the_fermi_level_per_eV_per_atom": 0.59, "mean_states_per_eV_per_atom_in_ranges_from_the_fermi_level": {"−1.5 to 0 eV": 0.87, "−0.3 to 0 eV": 0.7, "0 to 0.3 eV": 0.54, "0 to 1.5 eV": 0.71}, "shares_at_the_fermi_level_percent": {"Nb 4d": 67, "Pt 5d": 18, "Ir 5d": 5, "the rest": 10}, "states_at_the_fermi_level_per_eV_per_atom_of_its_element": {"Nb 4d": 0.79, "Ir 5d": 0.31, "Pt 5d": 0.27}}, "ground_state": {"method": "r²SCAN", "program": "our DFT code", "energy_above_hull_meV_per_atom": 0, "magnetic_order": "none"}, "notes_on_the_results": {"notes": ["Within 1.5 eV of the Fermi level the density of states, per eV and atom and averaged over about 0.1 eV, is highest (1.08) at −1.40 eV. Within 1.5 eV of the Fermi level it is lowest (0.53) at +0.25 eV."]}, "run_times": {"this_property": ["Our DFT code, r²SCAN single point with density of states (10 atoms, 507 k-points, 2,116-point k-mesh for the density of states): 22 s on 16 vCPUs (AMD EPYC)."]}}